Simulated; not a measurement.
{"formula": "K5EuMo4O16", "space_group": "P2/m", "property": "magnetic ground state among collinear orders", "method": {"name": "r²SCAN", "program": "dft", "known_error": "On compounds whose moments are Eu's in our tests, it told rightly whether a magnet has a net moment or is an antiferromagnet in 40 of 65, gave a net moment to 25 of the 51 antiferromagnets, and gave moments to all 6 that have no magnetic order. Its competing phases and elements may have used any of our builds. Put on one zero, their energies agreed within 0.13 meV per atom in nine of ten, but about one magnetic run in fifty ended in another state."}, "notes": ["The moments are spins alone, and a site's is that within a sphere whose radius is about 0.4 of its atom's shortest bond.", "r²SCAN puts Eu's filled 4f levels too high, which narrows the gap of a compound of divalent Eu or closes it, and its volume can be 5% too small. It also binds trivalent Eu too weakly, by about 0.6 eV for each Eu atom beyond its usual error, in our test against measurement.", "Beside the open 4f shell of trivalent Ce, Eu or Yb, the gap in r²SCAN usually opens at the 4f levels, and was 4 to 8 times too narrow in our tests on five oxides."], "caution": "Some of these results are doubtful; see the notes after them.", "structure": {"cell": {"a": 7.779, "b": 6.078, "c": 9.557, "beta": 106.32}, "sites": [["K", "1a", 0, 0, 0], ["K", "2m", 0.418, 0, 0.812], ["K", "2n", 0.1524, 0.5, 0.7094], ["Eu", "1h", 0.5, 0.5, 0.5], ["Mo", "2m", 0.1911, 0, 0.4081], ["Mo", "2n", 0.2855, 0.5, 0.0952], ["O", "2m", 0.0435, 0, 0.6594], ["O", "2m", 0.2766, 0, 0.2595], ["O", "2n", 0.0964, 0.5, 0.1598], ["O", "2n", 0.4809, 0.5, 0.2543], ["O", "4o", 0.2789, 0.244, 0.5101], ["O", "4o", 0.2878, 0.2677, 0.9863]], "relaxed_in": "r²SCAN", "starting_structure": "a guess, made by putting other elements into another crystal's structure, and relaxing or resizing it with learned potentials"}, "values": {"magnetic_order": "ferromagnetic", "kind_of_order_is_decided_in_this_method": false, "net_moment_μB_per_formula_unit": 6.0, "magnetisation_T": 0.16, "site_moments_μB": {"Eu": 5.96}, "list_of_orders": [{"order": "parallel spins", "energy_meV_per_magnetic_atom": 0}, {"order": "spins opposed in none of the Eu–Eu pairs at 6.08 Å, all at 7.78 Å and all at 9.56 Å", "energy_meV_per_magnetic_atom": 0.0}, {"order": "spins opposed in none of the Eu–Eu pairs at 6.08 Å, none at 7.78 Å and all at 9.56 Å", "energy_meV_per_magnetic_atom": 0.0}, {"order": "spins opposed in none of the Eu–Eu pairs at 6.08 Å, all at 7.78 Å and none at 9.56 Å", "energy_meV_per_magnetic_atom": 0.0}, {"order": "spins opposed in all of the Eu–Eu pairs at 6.08 Å, none at 7.78 Å and none at 9.56 Å", "energy_meV_per_magnetic_atom": 0.1}]}, "ground_state": {"method": "r²SCAN", "program": "dft", "energy_above_hull_meV_per_atom": 0}, "notes_on_the_results": {"notes": ["By their coarse meshes of k-points, the list's energies can be several meV off.", "The lowest orders that were compared lie within 1 meV per magnetic atom of each other, so in this method the crystal would order only below about 10 K, if at all, unless other pairs of spins couple more strongly.", "Its Eu has a moment of about 6 μB, which marks it as trivalent, or nearly so. The real trivalent ion has no moment in its ground state, since its orbital moment, which is left out here, cancels its spin. r²SCAN also puts its one empty majority-spin 4f level at or just above the Fermi level, which closes any real gap or makes it far too narrow.", "The magnetic order is undecided, since the lowest states are too close to rank with confidence. One of them has opposed spins and no net moment, and the values are for another.", "This is the lowest state found from eight collinear starts. The list's distances and energies, per Eu, are from rougher runs with fewer k-points, on the structure relaxed from parallel spins. With the full k-points, and relaxed only where that promised a gain, the best other state lies within 0.1 meV per Eu of it. The list leaves out further states, from +0.1 up."]}}